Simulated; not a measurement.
{"formula": "V6RhAu", "space_group": "Pm-3", "property": "a calculation that gave no result", "of": {"calculation": "magnetocrystalline anisotropy", "settings": {"functional": "r2SCAN", "self-consistent": false}}, "method": {"name": "magnetocrystalline anisotropy, for the crystal as relaxed in r²SCAN", "program": "dft"}, "notes": ["The remaining notes are on the crystal's structure and ground state.", "r²SCAN can give a metal moments that are too large, or that the real one lacks, and can choose the wrong order."], "structure": {"cell": {"a": 4.805}, "sites": [["V", "6f", 0.2443, 0, 0.5], ["Rh", "1a", 0, 0, 0], ["Au", "1b", 0.5, 0.5, 0.5]], "relaxed_in": "r²SCAN", "starting_structure": "a calculated one, made by putting other elements into a structure from the Materials Project or the Crystallography Open Database and relaxing it with the learned potential PET-OMat"}, "ground_state": {"method": "r²SCAN", "program": "dft", "energy_above_hull_meV_per_atom": 24, "magnetic_order": "antiferromagnetic"}, "notes_on_the_results": {"notes": ["The anisotropy is not settled, since the spins' response to spin–orbit coupling comes out unstable. An unstable response may be the method's fault, or the calculated collinear order may be no minimum."]}, "run_times": {"this_calculation": ["r²SCAN single point with force-theorem magnetic anisotropy, stopped by an error, 3 runs (8 atoms, 384 k-points, spin-polarised): 1.9 to 3.2 min each on 16 vCPUs (AMD EPYC), summing to 7.3 min."]}}